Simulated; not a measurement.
{"formula": "C17H12O5", "space_group": "P2_1", "property": "spin–orbit splittings at the band edges", "method": {"name": "r²SCAN with spin–orbit coupling", "program": "dft", "known_error": "In our tests on 11 semiconductors with no atom heavier than tellurium, r²SCAN's split-off energies were typically 5% under the measured ones (in Carrier and Wei, arXiv:cond-mat/0403409), while its gaps are usually too narrow, and its spin splittings have had only one test against measurement (Sakano et al., arXiv:1205.3005)."}, "notes": ["The bands, and so the gap, were made self-consistent with spin–orbit coupling, with no atom moved.", "Coordinates of k are in the reciprocal axes of the conventional cell.", "The remaining notes are on the crystal's structure and ground state.", "In a crystal of molecules, the gap in r²SCAN+rVV10 was typically 35 to 45% narrower than by G₀W₀ in our tests."], "structure": {"cell": {"a": 5.156, "b": 19.329, "c": 6.603, "beta": 108.4}, "sites": [["C", "2a", 0.0128, 0, 0.4529], ["C", "2a", 0.0717, 0.8701, 0.6754], ["C", "2a", 0.0809, 0.4257, 0.2735], ["C", "2a", 0.108, 0.488, 0.3886], ["C", "2a", 0.1647, 0.9462, 0.4151], ["C", "2a", 0.1301, 0.2144, 0.8229], ["C", "2a", 0.1922, 0.8826, 0.5197], ["C", "2a", 0.1713, 0.1622, 0.9753], ["C", "2a", 0.2067, 0.4211, 0.1039], ["C", "2a", 0.3013, 0.7623, 0.7885], ["C", "2a", 0.2583, 0.21, 0.6669], ["C", "2a", 0.3348, 0.1058, 0.9705], ["C", "2a", 0.3523, 0.482, 0.0764], ["C", "2a", 0.3777, 0.5391, 0.1996], ["C", "2a", 0.4073, 0.8758, 0.2739], ["C", "2a", 0.4234, 0.1536, 0.6612], ["C", "2a", 0.4616, 0.1005, 0.8117], ["H", "2a", 0.0114, 0.5489, 0.6303], ["H", "2a", 0.007, 0.2591, 0.8304], ["H", "2a", 0.0767, 0.1658, 0.1001], ["H", "2a", 0.3032, 0.7264, 0.9157], ["H", "2a", 0.2633, 0.7345, 0.6381], ["H", "2a", 0.2319, 0.2506, 0.5488], ["H", "2a", 0.2926, 0.8518, 0.1225], ["H", "2a", 0.3621, 0.0656, 0.0898], ["H", "2a", 0.3739, 0.3771, 0.7016], ["H", "2a", 0.496, 0.7896, 0.8302], ["H", "2a", 0.4516, 0.48, 0.9552], ["H", "2a", 0.4776, 0.6504, 0.4607], ["O", "2a", 0.0813, 0.8095, 0.7779], ["O", "2a", 0.1942, 0.3697, -0.0113], ["O", "2a", 0.2576, 0.5424, 0.3541], ["O", "2a", 0.3089, 0.9457, 0.2764], ["O", "2a", 0.3525, 0.8397, 0.4453]], "relaxed_in": "r²SCAN+rVV10", "starting_structure": "a measured one from the Crystallography Open Database"}, "values": {"r²SCAN_gap_without_the_coupling_eV": 2.42, "r²SCAN_gap_with_the_coupling_eV": 2.42, "valence_top_at": "near k = (0, 0, 0.46)", "conduction_bottom_at": "near k = (0.08, 0, −0.08)", "valence_spin_splitting_meV": 0, "valence_spin_splitting_coefficient_α_eV_Å": "under 0.05", "conduction_spin_splitting_meV": 0}, "ground_state": {"method": "r²SCAN+rVV10", "program": "dft", "energy_above_hull_meV_per_atom": 285, "magnetic_order": "none"}, "notes_on_the_results": {"notes": ["Without the coupling, neither edge is a threefold level that lies clear of the other bands, so no split-off energy is given.", "Spins at the valence edge: the band's two branches lie within 1 meV of each other. Near the zone-boundary point k = (0, 0, 0.5) they have no splitting that is linear in k, or one with a coefficient under 0.05 eV Å.", "Spins at the conduction edge: the band's two branches lie within 1 meV of each other. The edge lies 0.113 Å⁻¹ from Γ, where time reversal makes them meet, and 6.6 meV lower than the band there. That is more than the splitting, so the edge has been moved by something else, and no linear coefficient describes it.", "The remaining notes are on the crystal's structure and ground state.", "Its volume ends 8% smaller than in the measured structure from which it began. The calculation leaves out thermal and zero-point expansion."]}, "run_times": {"this_property": ["r²SCAN single point, 2 runs (68 atoms): 25 s (20 k-points) and 56 s (60 k-points) on 16 vCPUs (Intel Xeon).", "r²SCAN single point with band energies, 3 runs (68 atoms, 20 k-points): from 58 s (bands at 52 k-points) to 74 s (bands at 20 k-points) on 16 vCPUs (Intel Xeon), summing to 3.2 min.", "r²SCAN+SOC single point with band energies (68 atoms, 20 k-points, with a search for the band edges over many further k-points): 4.2 min on 16 vCPUs (Intel Xeon).", "Together these used 2.3 vCPU-hours."]}}